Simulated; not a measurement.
{"formula": "Ag2SF", "space_group": "Imma", "property": "plasma frequency and Fermi velocity", "method": {"name": "r²SCAN", "program": "The DFT code and BoltzTraP2 26.3.1", "known_error": "In our tests on 28 metals, its plasma frequencies missed the measured ones by 13% in the median and were mostly too high, most of all in the magnets Fe and FeSn, at 1.7 and 2.6 times the measured."}, "notes": ["BoltzTraP2 interpolated the bands from 258 irreducible k-points. The sums over the Fermi surface are at 300 K, without spin–orbit coupling. The plasma frequency is Drude's, unscreened. All electrons are taken to have one mean free path λ, which isn't calculated. Correlations that make electrons heavier are left out."], "values": {"plasma_frequency_eV": 3.31, "rms_fermi_velocity_1e5_m_per_s": 4.26, "resistivity_times_mean_free_path_1e-16_ohm_m2": 19.9, "lowest_plasma_frequency_eV": 1.89, "highest_plasma_frequency_eV": 4.44, "resistivity_times_mean_free_path_along_best_axis_1e-16_ohm_m2": 11.2, "resistivity_times_mean_free_path_along_worst_axis_1e-16_ohm_m2": 56.5}, "structure": {"cell": {"a": 5.13, "b": 5.166, "c": 9.824}, "sites": [["Ag", "4e", 0, 0.25, 0.1157], ["Ag", "4e", 0, 0.25, 0.6392], ["S", "4e", 0, 0.25, 0.3711], ["F", "4e", 0, 0.25, 0.8838]], "relaxed_in": "r²SCAN", "starting_structure": "a calculated one from the Alexandria database"}, "ground_state": {"method": "r²SCAN", "program": "dft", "energy_above_hull_meV_per_atom": 9, "magnetic_order": "none"}, "notes_on_the_results": {"notes": ["The plasma frequency is 4.44 eV along a, 3.10 along b and 1.89 along c, with a root mean square of 3.31. On their own k-mesh, these sums have 0.38 states per eV and atom at the Fermi level.", "The resistivity times λ is 11.2 × 10⁻¹⁶ Ω m² along a, 22.7 along b and 56.5 along c, with a harmonic mean of 19.9."]}, "run_times": {"this_property": ["r²SCAN single point with band energies (8 atoms, 320 k-points, bands at 110 k-points): 16 s on 4 vCPUs (AMD EPYC).", "r²SCAN single point with band energies, 2 runs (8 atoms, 320 k-points): 9 s (bands at 258 k-points) and 9 s (bands at 320 k-points) on 16 vCPUs (AMD EPYC).", "BoltzTraP2, band interpolation and Boltzmann transport, 2 runs (8 atoms, 4 bands): 3 s (110 irreducible k-points) and 3 s (258 irreducible k-points) on 4 vCPUs (AMD EPYC).", "Together these used 6.3 vCPU-minutes."]}}